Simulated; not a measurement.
{"formula": "ZnCo2Se4", "space_group": "Fd-3m", "property": "electronic permittivity and Born charges", "method": {"name": "HSE06 perturbation theory, with the ions held, on the structure from r²SCAN", "program": "dft", "known_error": "In our tests of HSE06 on 19 crystals without moments, the electronic permittivity was typically 2% from the measured one, and at worst 35% too low."}, "notes": ["The indices and the reflectance, at normal incidence, hold well below the gap and above the vibrations, and the polarisability is by Clausius and Mossotti's relation.", "Tensors have x along a and y in the plane of a and b, and a Born tensor is that of the atom at its site's listed position, with a row for each direction of the field.", "The structure's stability wasn't tested in HSE06."], "caution": "Some of these results are doubtful; see the notes after them.", "values": {"electronic_permittivity": 11.1, "refractive_index": 3.33, "principal_refractive_indices": [3.331, 3.331, 3.331], "birefringence": 0.0, "reflectance_below_the_gap": 0.29, "electronic_polarisability_Å3_per_formula_unit": 23.8, "electronic_permittivity_tensor": [[11.1, 0, 0], [0, 11.1, 0], [0, 0, 11.1]], "born_charges_e": [{"site": "Zn", "mean": 1.78}, {"site": "Co", "mean": 0.34, "tensor": [[0.34, 0.65, 0.65], [0.65, 0.34, 0.65], [0.65, 0.65, 0.34]]}, {"site": "Se", "mean": -0.62, "tensor": [[-0.62, 0.08, 0.08], [0.08, -0.62, 0.08], [0.08, 0.08, -0.62]]}]}, "structure": {"origin_choice": 2, "cell": {"a": 10.116}, "sites": [["Zn", "8a", 0.125, 0.125, 0.125], ["Co", "16d", 0.5, 0.5, 0.5], ["Se", "32e", 0.2644, 0.2644, 0.2644]], "relaxed_in": "r²SCAN", "starting_structure": "a calculated one from the Alexandria database"}, "ground_state": {"method": "r²SCAN", "program": "dft", "energy_above_hull_meV_per_atom": 24, "magnetic_order": "none"}, "notes_on_the_results": {"notes": ["The DFT code puts the error of ε∞ from its k-points at 0.12, or 1.1% of its mean, which is within the 5% that we allow.", "Where the gap without exact exchange is narrow or closed, as it is here, HSE06's electronic permittivity can be far off.", "The remaining notes are on the crystal's structure and ground state.", "In r²SCAN, a gap as narrow as this crystal's is often half the real one, or less."]}, "run_times": {"this_property": ["HSE06 single point (14 atoms, 3×3×3 k-mesh): 13 s on 16 vCPUs (Intel Xeon).", "HSE06 DFPT permittivity and Born charges with their ground state (14 atoms, 3×3×3 k-mesh, 6×6×6 k-mesh for the field's response in a reduced basis, 2×2×2 k-mesh for the exact exchange in that response): 11 min on 16 vCPUs (Intel Xeon).", "Together these used 3.0 vCPU-hours."]}}